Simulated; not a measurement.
{"formula": "Fr3AuCl2", "space_group": "Immm", "property": "electric field gradients and quadrupole couplings", "method": {"name": "r²SCAN+rVV10", "program": "dft", "known_error": "These runs use's own PAW data, which differ from the ground state's."}, "notes": ["The gradients are for atoms at rest. Vzz is the tensor's principal value of largest size. A coupling is the size of eQVzz/h, for the isotope's tabulated quadrupole moment Q (Stone, IAEA, INDC(NDS)-0833, 2021). A site's number counts its element's sites in the structure's order.", "Spin–orbit coupling is left out, which can move the gradients at and beside Au. In our tests it moved some heavy elements' by next to nothing, and Bi's in Bi₂Se₃ by over half.", "We haven't compared a gradient at Fr1 and Fr2 with measurement, so the known error doesn't cover it.", "The remaining notes are on the crystal's structure and ground state.", "Nearly all the compounds of Fr from which the hull is built are copies of like elements' compounds, so a missing competing phase is likelier than usual.", "In our tests on compounds of Rh, Ir, Pd, Pt or Au with oxygen or a halogen, the gap in r²SCAN+rVV10 was typically 30 to 50% narrower than HSE06's, which may itself be too wide.", "With spin–orbit coupling a gap in r²SCAN+rVV10 is usually too narrow, so it needn't be nearer the real one than the gap without."], "caution": "Some of these results are doubtful; see the notes after them.", "values": {"sites": {"Fr1": {"Vzz_1e21_V_per_m2": 9.39, "asymmetry": 0.18}, "Fr2": {"Vzz_1e21_V_per_m2": -3.56, "asymmetry": 0.31}, "Au": {"Vzz_1e21_V_per_m2": 0.74, "asymmetry": 0.21, "Vzz_axis": "along c", "isotope": "197Au", "quadrupole_coupling_size_MHz": 9.77, "highest_NQR_line_MHz": 4.92}, "Cl": {"Vzz_1e21_V_per_m2": -0.085, "asymmetry": 0.92, "isotope": "35Cl", "quadrupole_coupling_size_MHz": 0.167, "highest_NQR_line_MHz": 0.095}}}, "structure": {"cell": {"a": 5.016, "b": 7.105, "c": 15.156}, "sites": [["Fr", "2a", 0, 0, 0], ["Fr", "4i", 0, 0, 0.3278], ["Au", "2d", 0.5, 0, 0.5], ["Cl", "4j", 0.5, 0, 0.1651]], "relaxed_in": "r²SCAN+rVV10", "starting_structure": "a guess, made by putting other elements into another crystal's structure, with its cell estimated from like compounds, by learned potentials and a fit to DFT's volumes"}, "ground_state": {"method": "r²SCAN+rVV10", "program": "dft", "energy_above_hull_meV_per_atom": 70, "magnetic_order": "none"}, "notes_on_the_results": {"notes": ["By Löwdin's projections in the DFT code, Au's d orbitals hold 9.96 electrons, and dxy + dx²−y² − (dxz + dyz)/2 − dz² is 0.00, with z along the axis of Vzz. These counts move charge from anions to cations, so they compare only between sites with like neighbours, and to about 0.03 electron. A positive imbalance makes Vzz more positive, but uneven p orbitals, which aren't counted, often outweigh it.", "The gradient at Au is less sure than the known error says. Those of linear gold(I) were 11 to 38% too small, and those of square-planar gold(III) up to 1.9 mm/s off, most of all where the measured one is near zero.", "Where the asymmetry is near 1, Vzz's sign and axis say little."]}, "run_times": {"this_property": ["r²SCAN+rVV10 single point with electric field gradients (6 atoms, 144 k-points): 15 s on 4 vCPUs (Intel Xeon).", "r²SCAN+rVV10 single point (6 atoms, 144 k-points): 46 s on 4 vCPUs (Intel Xeon).", "Together these used 4.1 vCPU-minutes."]}}